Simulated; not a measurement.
{"property": "core-level binding energies and their shifts (XPS)", "surface": "Si₀.₅Ge₀.₅(100)-(2×1), with one H on each dimer atom", "species": "What this step leaves on the surface.", "step": "Ligand exchange on a hydrogen-ended face, on Si₀.₅Ge₀.₅(100)-(2×1), with one H on each dimer atom: SiMe₃(NMe₂) binds at Si–H and loses NMe₂ as HNMe₂", "equation": "Si–H* + SiMe₃(NMe₂) → Si–SiMe₃* + HNMe₂", "notation": "A star marks what is bound to the surface. Me is methyl and NMe₂ is dimethylamido.", "molecules": ["SiMe₃(NMe₂), (dimethylamino)trimethylsilane (DMATMS)", "HNMe₂, dimethylamine"], "structure_from": "r²SCAN+rVV10 in our DFT code relaxed it, after a search with a learned potential. In that functional the step's energy is +0.09 eV, where a negative one is downhill. That doesn't show that the step occurs, and the product may have lower forms.", "series": ["Core levels after a step on several surfaces: SiMe₃(NMe₂) binds at X–H and loses NMe₂ as HNMe₂, changing the surface", "Core levels after a step on Si₀.₅Ge₀.₅(100)-(2×1), with one H on each dimer atom: a precursor of Si binds at Si–H and loses NMe₂ as HNMe₂, changing the rest of the precursor"], "slab": "The slab was cut from the bulk crystal, with 7 atomic layers and an H-capped back. The lowest 2 layers and their H are held. Here its cell has 29 Si, 28 Ge, 32 H and 3 C in all, on 1.22 nm², which makes 0.82 of the added species per nm². The alloy is one random arrangement, with each layer half Ge and every dimer Si–Ge, whereas Ge gathers at a real face.", "definition": "A binding energy is the energy that takes one electron out of that atom's core shell, with the other electrons relaxed and the nuclei held, as in the main line of an X-ray photoelectron spectrum (XPS). It counts from the clean face's vacuum level, with the substrate's own lines held where they are on the clean face, as spectra are aligned in practice. A measured spectrum counts from the sample's Fermi level, and so lies several eV lower, so it's the distances between the lines here, the substrate's included, that compare with one. A shift is this line less the other, so that a positive one is a higher binding energy. Its initial-state part is the change in the depth of the shell's Kohn–Sham level without a hole, and its final-state part is the rest, which is negative where the hole is better screened. Satellites, multiplets and vibrations are left out.", "method": "Plane-wave PAW DFT in VASP 6.6.1, in r²SCAN, HSE06 and PBEsol, all on that one structure, with a cutoff of 450 eV, real-space projectors, Gaussian smearing of 0.05 eV, a shifted 2×2 mesh, and the Coulomb kernel cut off across the vacuum. The PAW files are Si_GW, Ge_d, H and C. Each energy is the difference of two self-consistent total energies, with and without the hole (ΔSCF). The hole is spherical and has no spin, and the rest of the core is frozen. The runs have no spin. The electron leaves the slab. Our own classical correction turns the thin slab, with a hole in every cell, into a thick solid with one hole. It treats the hole as a charge in a layered dielectric (after Komsa and Pasquarello, Phys. Rev. Lett. 110, 095505, 2013), whose permittivity is the slab's own answer to a field in r²SCAN. With a hole the bands' fillings are held, with few or no empty bands, so VASP's warnings of too few bands and of their order are expected. The energy is minimised until a step gains under 3 meV, or for at most 16 steps (twice, if those still gain over 30), in PBEsol from the ground state's orbitals, and then in each other functional from the last one's. That aims at the state which grows out of the ground state, though where the hole pulls an empty level down, electrons can drift into it. Ge's 3d shell is in the valence, so a hole in its 3p shell stands in for one in 3d. HSE06 took one point of that mesh, plus r²SCAN's change from there to the whole mesh. Charges are Bader's, from critic2, and count the hole's own. They're only a rough guide to a shift, since a hole makes its atom's basin swell, and the border between two atoms of one element moves easily. So a species' gain of Bader electrons overstates what the hole draws from the slab, most of all where its atom is bonded to the surface. A bond here is a distance within about 0.4 Å of the sum of two covalent radii. For H that is 0.3 Å, so a line's fragment may be named without an H that bridges to the surface.", "scale": "The calculation gives only differences, so each functional is made to match one measured line of each element, which no shift depends on: Si 2p3/2 at 107.1 eV in SiH4 gas (our estimate from the 107.3 eV that Ozaki et al., 2016 give for Si 2p, which we take for the doublet's centre); C 1s at 290.84 eV in CH4 gas (as given by Wang and Chong, 2025); Ge 3d5/2 at 36.85 eV in GeH4 gas (our estimate from the unresolved doublet's 36.9 eV in Perry and Jolly, 1973, on a later calibration).", "known_errors": "Our lab check was on bare and ended faces of Si, Ge, diamond and SiC, small organic molecules on Si and Ge, and bare III–V faces. r²SCAN missed 31 measured shifts between two lines of one element in one sample by 0.12 eV on average, or 25% of their mean size (HSE06 by 0.12 eV and PBEsol by 0.14 eV), and by 0.6 at most, and had the right sign in 24 of the 25 of 0.2 eV or more. It missed 6 distances between lines of unlike elements by 0.17 eV on average, or 0.06% (HSE06 by 0.16 eV and PBEsol by 0.24 eV), and by 0.3 at most. In a change of those from one species or surface to another it missed by 0.23 eV, or 25% of the changes' mean size. That met our own marks. It had no case like this one, with such a species on this sort of substrate, so these values' errors may be larger. On the molecules by which we chose the PAW files, r²SCAN's shifts differed on average from those of all-electron PySCF, whose whole core relaxes, by 0.18 eV for Si (7%; 6 molecules; 0.11 eV in the final-state part alone), 0.05 eV for C (1%; 10 molecules; 0.03 eV in the final-state part alone) and 0.04 eV for Ge (1%; 5 molecules; 0.10 eV in the final-state part alone). In tests on a few insulators and semiconductors, a line moved by 0.03 eV on average and 0.16 at most with the holes twice as far apart, at the same coverage (21 holes, in PBEsol); by 0.03 eV on average and 0.10 at most with a thicker slab (9 holes, in PBEsol); by 0.01 eV on average and 0.08 at most with a finer k-mesh (15 holes, in PBEsol); by 0.03 eV on average and 0.13 at most with a cutoff of 600 eV and exact projectors (9 holes, in r²SCAN). Between our thin slabs of one compound, the distance of the substrate's own lines from each other varies by up to about 0.4 eV (0.7 in SrTiO₃). No shift of a surface species from a free molecule was checked against measurements, and such a one also has the error of the face's vacuum level. The lines are for this coverage, and include the field of the species in the other cells. In three PBEsol tests outside metals, a quarter of the coverage moved a line by 0.14 to 0.37 eV, or 14 to 27% of the species' change to the vacuum level. A line also depends on its structure: bonds 0.02 Å shorter moved one molecule's Hf 4f by 0.22 eV.", "substrate": {"about": "Its own lines are of a hole on one atom near the clean slab's middle, which is only 4 Å under its outermost atoms, moved by their initial-state shifts to the mean of that element's atoms there.", "binding_energy_eV": {"Si 2p3/2": {"r²SCAN": 103.95, "HSE06": 104.0, "PBEsol": 104.08}, "Ge 3d5/2": {"r²SCAN": 33.63, "HSE06": 33.68, "PBEsol": 33.69}}, "standard_deviation_of_those_atoms'_levels_in_r²SCAN_eV": {"Si": 0.18, "Ge": 0.12}, "electronic_permittivity_in_the_slab's_middle_in_r²SCAN": 12.1, "change_of_the_vacuum_level_from_the_clean_face's_in_r²SCAN_eV": -0.29}, "lines": [{"line": "Si 2p3/2", "atom": "Si1", "which_is": "Si in C3H9Si, bonded to 3 C, and to Si of the surface", "atoms_like_it_with_itself": 1, "bond_lengths_ang": {"C": [1.87, 1.87, 1.87], "surface Si": [2.36]}, "height_over_the_clean_face's_outermost_heavy_atom_ang": 2.2, "binding_energy_eV": {"r²SCAN": 104.46, "HSE06": 104.48, "PBEsol": 104.49}, "shifts": [{"from": "the substrate's own line", "eV": {"r²SCAN": 0.51, "HSE06": 0.48, "PBEsol": 0.41}, "initial-state_part_in_r²SCAN_eV": -0.62, "final-state_part_in_r²SCAN_eV": 1.13}, {"from": "free SiMe3(NMe2)'s Si bonded to N and 3 C", "eV": {"r²SCAN": -1.39, "HSE06": -1.39, "PBEsol": -1.36}, "initial-state_part_in_r²SCAN_eV": 0.58, "final-state_part_in_r²SCAN_eV": -1.97}], "in_r²SCAN": {"bader_charge_without_and_with_the_hole_e": [2.38, 1.0], "species'_gain_of_bader_electrons_with_the_hole": 1.04, "correction_for_the_hole's_images_already_included_eV": 2.76}}, {"line": "C 1s", "atom": "C2", "which_is": "C in C3H9Si, bonded to 3 H and Si", "atoms_like_it_with_itself": 3, "bond_lengths_ang": {"H": [1.09, 1.09, 1.09], "Si": [1.87]}, "height_over_the_clean_face's_outermost_heavy_atom_ang": 2.8, "binding_energy_eV": {"r²SCAN": 288.74, "HSE06": 288.75, "PBEsol": 288.76}, "shifts": [{"from": "free SiMe3(NMe2)'s C bonded to 3 H and Si", "eV": {"r²SCAN": -0.93, "HSE06": -0.95, "PBEsol": -0.98}, "initial-state_part_in_r²SCAN_eV": 0.58, "final-state_part_in_r²SCAN_eV": -1.51}], "in_r²SCAN": {"bader_charge_without_and_with_the_hole_e": [-0.74, -1.4], "species'_gain_of_bader_electrons_with_the_hole": 0.56, "range_of_the_like_atoms'_initial-state_shifts_from_this_one_eV": [-0.07, 0.01], "correction_for_the_hole's_images_already_included_eV": 2.93}}, {"line": "Si 2p3/2", "atom": "Si3", "which_is": "surface Si bonded to 3 Ge, and to Si of the species", "atoms_like_it_with_itself": 1, "bond_lengths_ang": {"Ge": [2.4, 2.4, 2.45], "species Si": [2.36]}, "height_over_the_clean_face's_outermost_heavy_atom_ang": 0.1, "binding_energy_eV": {"r²SCAN": 103.82, "HSE06": 103.88, "PBEsol": 103.96}, "shifts": [{"from": "the substrate's own line", "eV": {"r²SCAN": -0.13, "HSE06": -0.12, "PBEsol": -0.12}, "initial-state_part_in_r²SCAN_eV": -0.2, "final-state_part_in_r²SCAN_eV": 0.07}], "in_r²SCAN": {"bader_charge_without_and_with_the_hole_e": [0.04, -0.83], "correction_for_the_hole's_images_already_included_eV": 2.4}}], "agreement_of_the_functionals": {"shifts_whose_sign_they_agree_on": 4, "shifts_whose_sign_they_disagree_on": 0, "their_mean_span": "0.05 eV, or 6% of the shifts' mean size"}, "clean_face's_top_atoms'_binding_energies_in_r²SCAN_eV": ["Si bonded to H and 3 Ge, 0.0 Å deep: 104.17", "Si bonded to H, Si and 2 Ge, 0.1 Å deep: 104.14", "Si bonded to H, 2 Si and Ge, 0.1 Å deep: 104.13", "Si bonded to Si and 3 Ge, 1.3 Å deep: 103.95"], "structure": {"about": "In Å, with z along the outward normal. The atoms with lines are numbered, and the rest of the species and the slab's nearest atoms follow.", "cell_ang": [[11.067, 0.0, 0.0], [0.0, 11.067, 0.0], [0.0, 0.0, 24.0]], "atoms": ["Si1 0.00 0.00 0.00", "C2 1.61 0.74 0.59", "Si3 -0.47 0.76 -2.19", "H 1.56 1.83 0.66", "H 1.86 0.35 1.59", "H 2.44 0.49 -0.08", "C -1.40 0.50 1.14", "H -1.24 0.09 2.14", "H -2.36 0.12 0.77", "H -1.49 1.59 1.22", "C 0.15 -1.87 -0.03", "H -0.83 -2.34 -0.15", "H 0.59 -2.23 0.90", "H 0.78 -2.21 -0.85", "H -2.90 -2.30 -0.80", "H 2.99 8.29 -0.81", "Ge -1.37 -1.02 -3.54", "Ge 1.33 1.70 -3.45", "H 2.77 3.30 -0.84", "Ge -2.20 2.50 -2.28", "H -2.65 2.90 -0.86", "Ge 3.35 7.96 -2.26", "H 0.24 5.72 -0.93", "Ge -3.25 -1.95 -2.26", "Si 1.53 7.08 -3.57", "H -5.29 0.21 -0.90", "Ge 2.34 3.60 -2.29"]}, "run_times": ["the ground state of a slab in VASP, in PBEsol and then r²SCAN, with its answer to a field (92 atoms): 853 s on 16 vCPUs (AMD EPYC).", "the ground state of a slab in VASP, in PBEsol and then r²SCAN and then HSE06 (92 atoms): 1,752 s on 16 vCPUs (AMD EPYC).", "a core hole of a slab in VASP, in PBEsol and then r²SCAN, 3 runs (92 atoms): 298 to 608 s each on 16 vCPUs (AMD EPYC).", "a core hole of a slab in VASP, in PBEsol and then r²SCAN and then HSE06, 3 runs (92 atoms): 800 to 1,384 s each on 16 vCPUs (AMD EPYC, Intel Xeon)."]}